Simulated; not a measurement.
{"formula": "MoMn4Zn", "space_group": "F-43m", "property": "a calculation that gave no result", "of": {"calculation": "magnetocrystalline anisotropy", "settings": {"functional": "r2SCAN", "self-consistent": false}}, "method": {"name": "magnetocrystalline anisotropy, for the crystal as relaxed in r²SCAN", "program": "dft"}, "notes": ["The remaining notes are on the crystal's structure and ground state.", "r²SCAN can give a metal moments that are too large, or that the real one lacks, and can choose the wrong order."], "caution": "The crystal's structure or ground state is in some doubt; see the notes after the results.", "structure": {"cell": {"a": 6.763}, "sites": [["Mo", "4a", 0, 0, 0], ["Mn", "16e", 0.6237, 0.6237, 0.6237], ["Zn", "4c", 0.25, 0.25, 0.25]], "relaxed_in": "r²SCAN", "starting_structure": "a calculated one from the Alexandria database"}, "ground_state": {"method": "r²SCAN", "program": "dft", "energy_above_hull_meV_per_atom": 241, "magnetic_order": "antiferromagnetic"}, "notes_on_the_results": {"notes": ["The anisotropy is not settled, since the spins' response to spin–orbit coupling comes out unstable. An unstable response may be the method's fault, or the calculated collinear order may be no minimum.", "The remaining notes are on the crystal's structure and ground state.", "In its magnetic order, a distortion shifts atoms by up to 0.04 Å, which is averaged out in the structure that is given."]}, "run_times": {"this_calculation": ["r²SCAN single point with force-theorem magnetic anisotropy, stopped by an error, 3 runs (12 atoms, 256 k-points, spin-polarised): 35 to 94 s each on 16 vCPUs, summing to 3.0 min."]}}